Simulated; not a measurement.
{"formula": "Zr2PbC", "space_group": "P6_3/mmc", "property": "orbital make-up of the electronic states", "method": {"name": "r²SCAN, with Löwdin's projections of the states", "program": "our DFT code", "known_error": "In our tests on 61 crystals, our DFT code and VASP agreed within 0.05 eV on a centre and 1 point on a share nine times in ten, but another choice of orbitals often changes a share by 10 to 60% of itself, and typically moves a centre by 0.1 eV, or by 0.3 for an early metal's d and 0.7 for a metal's p."}, "notes": ["Our DFT code projects the states on free atoms' orbitals, made orthogonal by Löwdin's method, and our own script averages over energy, so counts and shares are approximate.", "A shell's centre is the mean energy of the middle 80% of its filled states, over all its element's atoms, and its marks are the means around their 10% and 90% points. Its count includes its share of the bonds, so a formally empty shell has one too.", "Energies are from the Fermi level, and states are counted down to −17 eV. A shell may have gaps between its marks, so its centre is a mean and needn't be a level. Weight in a distant band can pull a mark far out, and the centre too.", "Densities of states are of both spins, and are converged to about 5%, except beside narrow peaks and in dips. Those at the Fermi level are averaged over about 0.1 eV, so beside a steep edge they take in its tail.", "The rest of the states lies in shells that aren't named, such as most elements' outer s, or in no orbital, as between the atoms. Most metals' empty p shells aren't projected on, so their neighbours' counts and shares take in part of that weight.", "These states are calculated without spin–orbit coupling, which would split Pb 6p."], "structure": {"cell": {"a": 3.407, "c": 14.862}, "sites": [["Zr", "4f", "1/3", "2/3", 0.5821], ["Pb", "2c", "1/3", "2/3", 0.25], ["C", "2a", 0, 0, 0]], "relaxed_in": "r²SCAN", "starting_structure": "a calculated one from the Materials Project"}, "values": {"filled_shells": {"Zr 4d": {"electrons_per_atom": 2.9, "centre_eV": -2.82, "lower_mark_eV": null, "upper_mark_eV": -0.7}, "Pb 6s": {"electrons_per_atom": 1.6, "centre_eV": -9.11, "lower_mark_eV": -11.0, "upper_mark_eV": -5.4}, "Pb 6p": {"electrons_per_atom": 2.7, "centre_eV": -2.88, "lower_mark_eV": null, "upper_mark_eV": -1.3}, "C 2p": {"electrons_per_atom": 3.3, "centre_eV": -3.61, "lower_mark_eV": -4.8, "upper_mark_eV": -2.6}}, "states_at_the_fermi_level_per_eV_per_atom": 0.41, "mean_states_per_eV_per_atom_in_ranges_from_the_fermi_level": {"−1.5 to 0 eV": 0.31, "−0.3 to 0 eV": 0.34, "0 to 0.3 eV": 0.47, "0 to 1.5 eV": 0.51}, "shares_at_the_fermi_level_percent": {"Zr 4d": 71, "Pb 6p": 18, "C 2p": 4, "Pb 6s": 2, "the rest": 5}, "states_at_the_fermi_level_per_eV_per_atom_of_its_element": {"Zr 4d": 0.58, "Pb 6s": 0.039, "Pb 6p": 0.3, "C 2p": 0.063}}, "ground_state": {"method": "r²SCAN", "program": "our DFT code", "energy_above_hull_meV_per_atom": 0, "magnetic_order": "none"}, "notes_on_the_results": {"notes": ["Part of Zr 4d lies far down, among the s bands, which pull its lower mark down to −7.7 eV, so that isn't given as a value.", "Part of Pb 6p lies far down, among the s bands, which pull its lower mark down to −6.9 eV, so that isn't given as a value.", "Within 1.5 eV of the Fermi level the density of states, per eV and atom and averaged over about 0.1 eV, is highest (0.62) at +0.70 eV. Within 1.5 eV of the Fermi level it is lowest (0.23) at −0.75 eV."]}, "run_times": {"this_property": ["Our DFT code, r²SCAN single point with density of states (8 atoms, 432 k-points, 2,420-point k-mesh for the density of states): 30 s on 4 vCPUs (Intel Xeon 6975P-C)."]}}